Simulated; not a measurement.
{"property": "capture of carriers at a defect's level", "host": "monoclinic HfO₂", "formula": "HfO2", "space_group": "P2_1/c", "defect": "C on a site of O next to an interstitial H", "symbol": "C_O–H_i", "level": "(+3/+2)", "lies_on": "site 2 of O's 2 kinds (3 Hf at a mean 2.08 Å in the crystal)", "method": "Every value is calculated by DFT, and not measured, in our plane-wave PAW DFT code. Each is under its method's name: the screened hybrid HSE06; DD-r²SCAN, which is r²SCAN with a share of 1/ε∞ = 0.22 of unscreened exact exchange; the middle-range hybrid HISS; or plain r²SCAN, whose gap is too narrow. The cell has 144 sites, on r²SCAN's lattice, with one mean-value k-point and smooth cutoffs centred on 510 eV (HSE06 and HISS) and 540 eV (DD-r²SCAN and r²SCAN). Each charge's start came from a search of many sites, shapes and spins in r²SCAN and HSE06, on an earlier build. HSE06 relaxed those starts. To find two states that a downhill path joins, one charge's structure is then given the other charge and relaxed. Each method relaxed both states at those spins, and followed each along the line through the minima, with closed shells kept unpolarised. Lower electronic states were searched for at both minima's structures, and not at the other points. The points take a looser SCF tolerance than the default, which moved a test's energy by under 0.2 meV. Where the carrier leaves its orbital on the defect, the difference of the two curves is extended as a straight line. Levels have Kumagai and Oba's correction (Phys. Rev. B 89, 195205), and count from that method's own band edges. The ions beyond the cell are added, as a second vibration that a point charge displaces, to the relaxation energies, Huang–Rhys factors, light, barriers and cross-sections. Cross-sections follow Alkauskas, Yan and Van de Walle (Phys. Rev. B 90, 075202), on each method's anharmonic curves. All take HSE06's electron–phonon coupling with the bands within 26 meV of the edge, uncorrected for the cell's charge, and a point charge's Sommerfeld factor at HSE06's harmonic mean mass. That analysis is by our own code. There is no spin–orbit coupling, dispersion term, vibrational entropy or narrowing of the gap by vibrations.", "lab_check": {"result": "This kind missed most of the marks that were set before it was compared with measurements. Only its levels passed. The figures are HSE06's, mostly for Si, Ge and GaN, and no gate oxide or silicon nitride was checked.", "levels": "Passed in HSE06 and DD-r²SCAN, and missed in the other two. 55 of 57 were found, and missed by 0.13 eV on average (10% of the gap), and by up to 0.67. DD-r²SCAN's missed by 0.13, HISS's by 0.18 and r²SCAN's by 0.28. Differences within a host missed by 0.14 eV, which is 90% of their mean size, though those over 0.2 eV had the right sign in 93% of pairs. The only three in oxides (Ga₂O₃ and ZnO) were all about 0.4 eV too shallow (34 to 71% of their depth). HSE06's gaps of GaN and AlN are 8% too narrow, and the other hybrids' 5 to 16% too wide. Oxides' gaps may be further off.", "relaxation_energies": "Missed. 20 were too large by 0.17 eV on average (53% of the measured mean), as an offset and not a factor, and the other hybrids' were larger still. In GaN about 0.07 eV of that comes from how the measured ones are defined. Changes within a host were good to 28%, and those over 0.1 eV had the right sign in 96% of pairs. Ten phonon energies were 37% too low, largely as they leave out the ions beyond the cell.", "light": "Missed. All 16 energies were too low, by 0.45 eV on average (17%; DD-r²SCAN's missed by 12% and HISS's by 11%) and by up to 1.3 in ZnO, though changes over 0.2 eV within a host all had the right sign. Ten widths in GaN were within 11% on average, but their order was unreliable.", "cross_sections": "Missed badly. 30 of 44 got a value. The 16 that release under three times their relaxation energy were off by a median factor of 10, and by up to 10⁵. The other 14 were off by a median factor of about 6,000, and by up to 10¹⁰ or more, nearly all too low, as were all 7 at attractive centres.", "barriers": "Missed. The cross-sections' own had a value for only 11, which missed by 0.02 eV on average, or as much as their size. Of the 16 classical barriers on the curves, 8 were under 0.1 eV, and the rest were 0.12 to 2.3 eV. So a high barrier or a small cross-section here doesn't show that the real capture is slow."}, "known_error": "A random sample, of 69 levels of 25 defects, was repeated in HSE06 in a cell about twice as large, at one k-point. In gaps over 2 eV the levels moved by 0.3% of the gap on average, the relaxation energies by 1.5% of their mean and the barriers by 5% of theirs. In narrower gaps those were 1.3%, 7% and 27%, the last mostly in a few cases. Cross-sections typically moved under twofold, but at worst by over 10⁵ (in Ge). By the later, fuller set of those repeats, about one in nine distances between the minima, and one in seven Huang–Rhys factors, moved by 10% or more. Searching 26 crossings in all coordinates changed their barriers by about 20% of their mean, and lowered 5 by over 0.1 eV. In a small cell, VASP's HSE06 repeated 172 sums of the two relaxation energies to 0.3% of their mean in the wider gaps, and to 0.5% in the narrower. In one more it ended in another electronic state, and was 55% higher. A barrier that rests on an extended curve is rough. Searching 61 defects again, with three times the random moves, found a lower state at 7 of their 183 stable charges (4%).", "definitions": "Q is the mass-weighted distance along the straight line from the higher charge's minimum (x = 0) to the lower's (x = 1). A charge's relaxation energy is its energy at the other's structure above its own minimum. Its phonon energy is from the cell's curvature along Q about that minimum, and its Huang–Rhys factor counts the phonons in its relaxation. A barrier on the curves is the least classical energy at which the two states meet, with the carrier at its band's edge. Tunnelling or a crossing off the line can make a real activation energy far lower, and a repulsive centre's field adds to it. Marcus's is (released − λ)²/4λ, for the mean relaxation energy λ, where the two are within twofold. A capture is inverted if it releases more than the final charge's relaxation energy. Light's energies are vertical ones, between the level and that band's edge. They're given where they lie in the gap and both charges keep the carrier on the defect, and don't show that it glows. A width is at half height, for a Gaussian. It takes one vibration along the line for all those in the cell, and so is narrower than they would give wherever soft and stiff ones both take part. A cross-section is for direct capture by many phonons alone, into one final structure, and is the coefficient over √(3kT/m), with the density-of-states mass. It leaves out capture through excited or hydrogen-like states, other vibrations, Auger capture and light, so a real one can be far larger. The carrier is taken to be in its band, though many oxides trap holes by themselves. A host's atom between the sites, with an empty site beside it, has sometimes just swung aside by about 1 Å, with its bonds whole. A small v is a vacancy.", "notes_with_values_in_HSE06_unless_they_name_another_method": ["In this host HSE06 traps a hole with no defect, about 0.11 eV from its band's edge. So a defect binds one only by as much as its level is deeper than that.", "Some of these results are doubtful; see the notes after them."], "band_gap_eV": {"HSE06": 5.72, "DD-r²SCAN": 6.58, "HISS": 6.58, "r²SCAN": 4.59}, "level_above_valence_band_eV": {"HSE06": 4.61, "DD-r²SCAN": 5.07, "HISS": 5.28, "r²SCAN": 3.78}, "distance_between_the_minima_u½Å": {"HSE06": 3.45, "DD-r²SCAN": 3.53, "HISS": 3.56, "r²SCAN": 3.3}, "longest_move_of_an_atom_Å": {"HSE06": 0.27, "DD-r²SCAN": 0.28, "HISS": 0.28, "r²SCAN": 0.27}, "part_of_each_relaxation_energy_from_ions_beyond_the_cell_eV": 0.28, "states": [{"charge": 3, "net_spin_μB": 0, "structure_in_HSE06": "One C lies between the sites, with 1 H at 1.08 Å, 2 O at 1.42 to 1.43 Å and 3 Hf at 2.35 to 2.69 Å. One H lies between the sites, with 1 C at 1.08 Å, 5 O at 2.03 to 2.33 Å and 1 Hf at 2.32 Å. A 3-fold site of O is empty, 1.39 Å from the C and 1.65 Å from the H. Those two atoms are 1.08 Å apart. Of the host's other atoms, these have drawn apart: Hf–O from 2.25 to 2.99 Å.", "relaxation_energy_eV": {"HSE06": 1.21, "DD-r²SCAN": 1.28, "HISS": 1.32, "r²SCAN": 1.13}, "phonon_energy_meV": {"HSE06": 25, "DD-r²SCAN": 25, "HISS": 26, "r²SCAN": 25}, "Huang_Rhys_factor": {"HSE06": 40.0, "DD-r²SCAN": 42.0, "HISS": 44.0, "r²SCAN": 37.0}}, {"charge": 2, "net_spin_μB": 1, "structure_in_HSE06": "One C lies between the sites, with 1 H at 1.08 Å, 2 O at 1.43 Å and 3 Hf at 2.19 to 2.63 Å. One H lies between the sites, with 1 C at 1.08 Å, 4 O at 2.05 to 2.17 Å and 1 Hf at 2.26 Å. A 3-fold site of O is empty, 1.55 Å from the C and 1.77 Å from the H. Those two atoms are 1.08 Å apart. Of the host's other atoms, these have drawn apart: Hf–O from 2.25 to 3.04 Å.", "relaxation_is_a_rough_one_from_an_extended_curve_in": "HSE06 and r²SCAN", "relaxation_energy_eV": {"HSE06": 1.02, "DD-r²SCAN": 1.06, "HISS": 1.1, "r²SCAN": 0.86}, "phonon_energy_meV": {"HSE06": 26, "DD-r²SCAN": 26, "HISS": 26, "r²SCAN": 25}, "Huang_Rhys_factor": {"HSE06": 32.0, "DD-r²SCAN": 33.0, "HISS": 34.0, "r²SCAN": 26.0}}], "electron_capture": {"reaction": "C_O–H_i(+3) + e⁻ → C_O–H_i(+2)", "centre": "attractive", "energy_released_eV": {"HSE06": 1.11, "DD-r²SCAN": 1.51, "HISS": 1.3, "r²SCAN": 0.8}, "barrier_rests_on_an_extended_curve_in": "HSE06, DD-r²SCAN, HISS and r²SCAN", "barrier_on_the_curves_eV": {"HSE06": 0.0, "DD-r²SCAN": 0.04, "HISS": 0.02, "r²SCAN": 0.0}, "Marcus's_barrier_eV": {"HSE06": 0.0, "DD-r²SCAN": 0.03, "HISS": 0.0, "r²SCAN": 0.01}, "emitted_light_eV": {"DD-r²SCAN": 0.45, "HISS": 0.2}, "absorbed_light_that_frees_the_carrier_eV": {"HSE06": 2.33, "DD-r²SCAN": 2.79, "HISS": 2.62, "r²SCAN": 1.93}, "doubts_on_the_cross_section": "A value over 2.7e-14 cm² passes what s-wave scattering allows at 300 K, so it only shows that the capture is very fast.", "direct_multiphonon_cross_section_at_300_K_cm²": {"HSE06": 3.6e-13, "DD-r²SCAN": 1.4e-13, "HISS": 2.9e-13, "r²SCAN": 3.6e-13}, "its_range_among_the_hybrids_in_decades": 0.4, "in_HSE06": {"coupling_eV_per_u½Å": 0.019, "coupling_taken_at": "C_O–H_i(+2)", "Sommerfeld_factor_at_300_K": 31.0, "coefficient_at_300_K_cm³_per_s": 3.4e-06, "cross_section_cm²": {"150 K": 7.7e-13, "450 K": 2.2e-13}, "its_activation_energy_near_300_K_eV": -0.03}}, "hole_capture": {"reaction": "C_O–H_i(+2) + h⁺ → C_O–H_i(+3)", "centre": "repulsive", "energy_released_eV": {"HSE06": 4.61, "DD-r²SCAN": 5.07, "HISS": 5.28, "r²SCAN": 3.78}, "barrier_on_the_curves_eV": {"HSE06": "over 2.5", "DD-r²SCAN": "over 2.5", "HISS": "over 2.5"}, "Marcus's_barrier_eV": {"HSE06": "over 2.5", "DD-r²SCAN": "over 2.5", "HISS": "over 2.5", "r²SCAN": 1.96}, "emitted_light_eV": {"HSE06": 3.39, "DD-r²SCAN": 3.79, "HISS": 3.96, "r²SCAN": 2.66}, "its_width_at_0_K_eV": {"HSE06": 0.52, "DD-r²SCAN": 0.52, "HISS": 0.53, "r²SCAN": 0.51}, "absorbed_light_that_frees_the_carrier_eV": {"DD-r²SCAN": 6.13, "HISS": 6.37}, "doubts_on_the_cross_section": "In HSE06 the capture releases over three times its relaxation energy, where one vibration gives far too little, and other routes usually take over. The coupling along the line is very weak, as it is where symmetry forbids it, so other vibrations, or a band just past the edge, may carry the capture. A point charge overstates the repulsion of so heavy or weakly screened a carrier.", "direct_multiphonon_cross_section_at_300_K_cm²": {"HSE06": "under 1e-24", "DD-r²SCAN": "under 1e-24", "HISS": "under 1e-24", "r²SCAN": "under 1e-24"}, "in_HSE06": {"coupling_eV_per_u½Å": 0.0027, "coupling_taken_at": "C_O–H_i(+2)", "Sommerfeld_factor_at_300_K": 6.9e-06}}, "agreement_between_methods": {"the_level_lies": {"in the gap's upper half": "HSE06, DD-r²SCAN, HISS and r²SCAN"}, "the_lower_barrier_on_the_curves_is": {"the electron's": "HSE06, DD-r²SCAN, HISS and r²SCAN"}, "the_electron's_capture_is": {"inverted": "HSE06, DD-r²SCAN and HISS", "not inverted": "r²SCAN"}, "the_hole's_capture_is": {"inverted": "HSE06, DD-r²SCAN, HISS and r²SCAN"}, "range_of_λ_among_the_hybrids_as_percent_of_its_mean": 8}, "atoms_in_HSE06": {"orbital_that_takes_the_carrier": "By Löwdin's projections at x = 0.5 and one k-point, which can make like atoms differ, it has 32% on Hf1 (mostly d), 20% on Hf3 (mostly d) and 14% on Hf2 (mostly d), and 4% on the half of the atoms that is furthest from the defect.", "bonds_and_near_distances_that_change_most_Å_from_+3_to_+2": ["Hf3–H1 2.510 → 2.678", "Hf1–C1 2.347 → 2.193", "Hf2–Hf3 3.71 → 3.55", "Hf2–C1 2.502 → 2.632", "Hf1–Hf2 3.45 → 3.32", "O9–Hf1 2.172 → 2.285", "O1–Hf6 2.399 → 2.287", "Hf1–O1 2.140 → 2.245"], "columns": "atom | place at x = 0, in Å from the defect's middle | move to x = 1, in Å | moments at x = 0 and 1, in μB | Bader charges likewise", "nearest_atoms": ["C1 | -0.03 0.60 0.15 | -0.09 0.16 -0.09 | 0.00 0.05 | 0.51 0.40", "H1 | 0.43 0.09 -0.68 | -0.16 0.17 -0.13 | 0.00 0.01 | -0.04 -0.05", "O1 | -0.81 1.66 -0.37 | -0.06 0.24 0.00 | 0.00 0.04 | -1.28 -1.26", "O2 | 1.00 1.25 0.91 | -0.05 0.01 -0.05 | 0.00 0.00 | -1.29 -1.30", "O3 | 0.03 -1.53 -2.03 | -0.02 0.01 0.02 | 0.00 0.00 | -1.37 -1.37", "O4 | 1.91 1.49 -1.45 | 0.02 0.01 -0.01 | 0.00 0.00 | -1.40 -1.40", "Hf1 | -2.36 0.37 0.36 | 0.12 -0.08 0.02 | 0.00 0.28 | 2.69 2.49", "Hf2 | 0.27 -0.03 2.55 | 0.00 -0.06 -0.03 | 0.00 0.15 | 2.72 2.64", "Hf3 | 0.87 -2.35 -0.27 | -0.07 0.06 0.06 | 0.00 0.20 | 2.75 2.62", "O5 | 1.63 -1.19 1.38 | 0.09 0.02 0.02 | 0.00 0.02 | -1.42 -1.43", "Hf4 | 1.23 -0.03 -2.85 | 0.00 0.00 0.01 | 0.00 0.00 | 2.77 2.77", "O6 | 2.37 -1.08 -1.21 | -0.03 0.01 0.01 | 0.00 0.00 | -1.41 -1.41", "O7 | -1.50 0.97 2.23 | 0.01 -0.04 0.02 | 0.00 0.01 | -1.36 -1.36", "O8 | -0.98 -3.15 -0.35 | 0.02 -0.12 -0.08 | 0.00 0.02 | -1.37 -1.37", "Hf5 | 0.85 3.11 -0.26 | 0.00 0.04 -0.01 | 0.00 0.01 | 2.75 2.74", "O9 | -3.20 1.45 -1.33 | 0.00 -0.03 -0.03 | 0.00 0.01 | -1.40 -1.41", "Hf6 | -1.72 2.55 -2.41 | 0.00 0.01 0.01 | 0.00 0.01 | 2.79 2.78", "Hf7 | -4.82 -0.06 2.48 | 0.01 0.01 -0.02 | 0.00 0.01 | 2.77 2.77"]}, "curves_in_HSE06": {"columns": "x | Q in u½Å | the cell's energy in eV above its own minimum, of C_O–H_i(+3) | of C_O–H_i(+2). Brackets mark a point that the curve leaves out, as one charge's electrons are changing their state there or before it, and a dash one that wasn't obtained.", "points": ["-1.69 | -5.84 | 2.614 | –", "-1.25 | -4.31 | 1.407 | –", "-0.82 | -2.83 | 0.600 | –", "-0.39 | -1.35 | 0.138 | (0.898)", "0.00 | 0.00 | 0.000 | (0.667)", "0.25 | 0.86 | 0.057 | 0.436", "0.50 | 1.73 | 0.229 | 0.212", "0.75 | 2.59 | 0.519 | 0.056", "1.00 | 3.45 | 0.930 | 0.000", "1.40 | 4.83 | 1.837 | 0.156", "1.78 | 6.13 | 2.981 | 0.607", "2.17 | 7.50 | 4.458 | 1.399", "2.59 | 8.95 | 6.324 | 2.591"]}, "host_crystal": {"primitive_cell_Å": ["5.1136 0.0000 -0.0068", "0.0000 5.1816 0.0000", "-0.8647 0.0000 5.2237"], "supercell_matrix": [[-1, 2, -1], [1, 2, 1], [2, -1, -1]], "nearest_image_Å": 12.4, "means_over_directions_in_r²SCAN": {"optical_permittivity": 4.55, "static_permittivity": 17.6, "mean_longitudinal_optical_phonon_meV": 83}, "masses_of_one_band_and_valley_in_HSE06": {"electron": {"density_of_states": 1.6, "harmonic_mean": 1.3}, "hole": {"density_of_states": 3.1, "harmonic_mean": 2.7}}}, "notes_on_the_results": {"notes_with_values_in_HSE06_unless_they_name_another_method": ["In C_O–H_i(+3), C has left its site.", "This C_O–H_i(+2) lies 1.95 eV above the lowest that was found at that charge, and so is metastable. The level between the two charges' lowest states is at 2.65 eV from the valence band's edge.", "In C_O–H_i(+2), C has left its site.", "C_O–H_i(+2) is never the lowest charge (a negative U), by at least 0.10 eV: +3 and +1 are equal at 2.55 eV from the valence band's edge.", "In DD-r²SCAN the carrier changes its orbital on the defect between the minima. The curves keep to one orbital, so barriers beyond that change are less sure."]}, "run_times": ["HSE06 relaxation and search for lower electronic states in our DFT code, 4 runs (145 atoms): 31 to 45 s each on one H200.", "HSE06 in our DFT code: both charges' relaxations, the points of both curves, and the searches for lower electronic states (145 atoms): 214 s on one H200.", "HSE06 relaxation of the perfect supercell, and band edges in the primitive cell, in our DFT code (144 atoms): 19 s on one H200.", "HSE06 electron–phonon couplings with the band edges in our DFT code (145 atoms): 163 s on one H200.", "DD-r²SCAN in our DFT code: both charges' relaxations, the points of both curves, and the searches for lower electronic states (145 atoms): 285 s on one H200.", "DD-r²SCAN relaxation of the perfect supercell, and band edges in the primitive cell, in our DFT code (144 atoms): 17 s on one H200.", "HISS in our DFT code: both charges' relaxations, the points of both curves, and the searches for lower electronic states (145 atoms): 274 s on one H200.", "HISS relaxation of the perfect supercell, and band edges in the primitive cell, in our DFT code (144 atoms): 49 s on one H200.", "r²SCAN in our DFT code: both charges' relaxations, the points of both curves, and the searches for lower electronic states (145 atoms): 907 s on 32 vCPUs (AMD EPYC).", "r²SCAN relaxation of the perfect supercell, and band edges in the primitive cell, in our DFT code (144 atoms): 20 s on 32 vCPUs (AMD EPYC)."]}